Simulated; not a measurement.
{"formula": "AgPbSbS3", "space_group": "P2_1/c", "property": "effective masses", "method": {"name": "r²SCAN without spin–orbit coupling or phonons, as the bare bands' conductivity masses, averaged over each edge's carriers at 300 K", "program": "The DFT code and BoltzTraP2 26.3.1", "known_error": "Without spin–orbit coupling, masses in compounds of Tl, Pb, Bi, Po or At can be far off, and in our tests on two lead chalcogenides were about four times the measured ones or more."}, "notes": ["A carrier's mass is the harmonic mean over directions.", "The distance to the next band is the least at one k-point, among the states within 0.1 eV of the edge.", "Spin–orbit coupling on its heavy atoms can change the masses markedly.", "Coordinates of k are in the reciprocal axes of the conventional cell.", "The remaining notes are on the crystal's structure and ground state.", "r²SCAN puts Cu's and Ag's filled d levels too high, so such a compound's gap is typically 0.6 to 1.1 eV too narrow, and can close.", "With spin–orbit coupling a gap in r²SCAN is usually too narrow, so it needn't be nearer the real one than the gap without."], "caution": "The crystal's structure or ground state is in some doubt; see the notes after the results.", "structure": {"cell": {"a": 5.806, "b": 12.06, "c": 8.325, "beta": 92.16}, "sites": [["Ag", "4e", 0.2322, 0.078, 0.1308], ["Pb", "4e", 0.2609, 0.0817, 0.6483], ["Sb", "4e", 0.2639, 0.7477, 0.1089], ["S", "4e", 0.2294, 0.5934, 0.9049], ["S", "4e", 0.2443, 0.5879, 0.4337], ["S", "4e", 0.3022, 0.2186, 0.3631]], "relaxed_in": "r²SCAN", "starting_structure": "a calculated one from the Materials Project"}, "values": {"electron_mass_mₑ": 0.49, "electron_masses_by_direction_mₑ": {"at 10° from [101]": 0.34, "at 23° from a": 0.59, "along b": 0.66}, "electron_density_of_states_mass_mₑ": 0.92, "effective_density_of_conduction_states_at_300_K_per_cm3": 2.2e+19, "conduction_bottom_at": "near k = (0.5, 0.38, 0)", "distance_to_the_next_conduction_band_eV": 0.0, "hole_mass_mₑ": 1.1, "hole_masses_by_direction_mₑ": {"at 19° from the normal to the bc plane": 0.53, "along b": 1.7, "at 19° from c": 3.5}, "hole_density_of_states_mass_mₑ": 1.8, "effective_density_of_valence_states_at_300_K_per_cm3": 6e+19, "valence_top_at": "near k = (0.46, 0, 0.14)", "distance_to_the_next_valence_band_eV": 0.0}, "ground_state": {"method": "r²SCAN", "program": "dft", "energy_above_hull_meV_per_atom": 48, "magnetic_order": "none"}, "notes_on_the_results": {"notes": ["The remaining notes are on the crystal's structure and ground state.", "Another structure of this formula, a measured one (COD 9011427) in space group P2_1/c too but with its atoms arranged differently, lies 41 meV per atom below the crystal.", "The ground state's band edges weren't searched for again with spin–orbit coupling, so its gap with that may be too wide."]}, "run_times": {"this_property": ["r²SCAN single point with band energies, 7 runs (24 atoms, 48 k-points): from 12 s (bands at 2 k-points) to 68 s (bands at 320 k-points) on 16 vCPUs (AMD EPYC), summing to 4.5 min.", "BoltzTraP2, band interpolation and Boltzmann transport (24 atoms, 9 bands, 743 irreducible k-points): 20 s on 4 vCPUs (AMD EPYC).", "Together these used 74 vCPU-minutes."]}}